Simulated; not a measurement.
{"formula": "LaY3", "space_group": "P-6m2", "property": "magnetic ground state among collinear orders", "method": {"name": "r²SCAN", "program": "dft", "known_error": "On metals with no moment on V to Ni or in an f shell in our tests, it told rightly whether a magnet has a net moment or is an antiferromagnet in 4 of 7, gave moments to 7 of 18 that have no magnetic order, and made weak magnets' moments several times too large. Its competing phases and elements may have used any of our builds. Put on one zero, their energies agreed within 0.13 meV per atom in nine of ten, but about one magnetic run in fifty ended in another state."}, "notes": ["The moments are spins alone, and a site's is that within a sphere whose radius is about 0.4 of its atom's shortest bond.", "A label such as Y1 counts that element's sites, in the structure's order.", "r²SCAN can give a metal moments that are too large, or that the real one lacks, and can choose the wrong order."], "caution": "Some of these results are doubtful; see the notes after them.", "values": {"magnetic_order": "ferrimagnetic", "kind_of_order_is_decided_in_this_method": false, "net_moment_μB_per_formula_unit": 0.4, "magnetisation_T": 0.034, "site_moments_μB": {"La": 0.3, "Y1": -0.17, "Y2": [0.36, -0.22]}, "spin_polarisation_at_fermi_level_percent": -4, "list_of_orders": [{"order": "spins opposed in none of the Y1–Y2 pairs at 3.59 Å and all of the Y2–Y2 pairs at 6.13 Å (no moment on La)", "energy_meV_per_magnetic_atom": -6.9}, {"order": "the ground state's order (spins opposed in half of the Y1–Y2 pairs at 3.59 Å and all of the Y2–Y2 pairs at 6.13 Å)", "energy_meV_per_magnetic_atom": -4.6}, {"order": "spins opposed in all of the Y1–Y2 pairs at 3.59 Å and all of the Y2–Y2 pairs at 6.13 Å (no moment on La)", "energy_meV_per_magnetic_atom": -2.9}, {"order": "parallel spins (0.1 μB on La)", "energy_meV_per_magnetic_atom": 0}]}, "structure": {"cell": {"a": 3.692, "c": 11.824}, "sites": [["La", "1a", 0, 0, 0], ["Y", "1b", 0, 0, 0.5], ["Y", "2h", "1/3", "2/3", 0.2576]], "relaxed_in": "r²SCAN", "starting_structure": "a calculated one from the Alexandria database"}, "ground_state": {"method": "r²SCAN", "program": "dft", "energy_above_hull_meV_per_atom": 29}, "notes_on_the_results": {"notes": ["By their coarse meshes of k-points, the list's energies can be several meV off.", "The polarisation is averaged over about 0.1 eV, and is negative since it favours the minority spin.", "The magnetic order is undecided, since the lowest states are too close to rank with confidence. One of them has opposed spins and no net moment, and the values are for another. Spins are parallel out to 3.69 Å, and opposed in half of the La–Y2 pairs at 3.72 Å and in half at 5.24 Å. That leaves out the Y atoms with smaller moments.", "No state is clearly lower than this one, of those found from 11 collinear starts. The list's distances and energies, per magnetic atom, are from rougher runs with fewer k-points, on the structure relaxed from parallel spins. With the two compared states relaxed and with the full k-points, this state lies 4.4 meV per magnetic atom below parallel spins. The list leaves out further states, from +4.5 up. The atoms that count as magnetic here are all of the La and 2/3 of the Y.", "In its magnetic order, a distortion shifts atoms by up to 0.02 Å, which is averaged out in the structure that is given."]}}